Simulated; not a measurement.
{"formula": "WPd6Pt", "space_group": "Amm2", "property": "orbital make-up of the electronic states", "method": {"name": "r²SCAN, with Löwdin's projections of the states", "program": "our DFT code", "known_error": "In our tests on 61 crystals, our DFT code and VASP agreed within 0.05 eV on a centre and 1 point on a share nine times in ten, but another choice of orbitals often changes a share by 10 to 60% of itself, and typically moves a centre by 0.1 eV, or by 0.3 for an early metal's d and 0.7 for a metal's p."}, "notes": ["Our DFT code projects the states on free atoms' orbitals, made orthogonal by Löwdin's method, and our own script averages over energy, so counts and shares are approximate.", "A shell's centre is the mean energy of the middle 80% of its filled states, over all its element's atoms, and its marks are the means around their 10% and 90% points. Its count includes its share of the bonds, so a formally empty shell has one too.", "Energies are from the Fermi level, and states are counted down to −12 eV, or −17 for W 5d. A shell may have gaps between its marks, so its centre is a mean and needn't be a level. Weight in a distant band can pull a mark far out, and the centre too.", "Densities of states are of both spins, and are converged to about 5%, except beside narrow peaks and in dips. Those at the Fermi level are averaged over about 0.1 eV, so beside a steep edge they take in its tail.", "The rest of the states lies in shells that aren't named, such as most elements' outer s, or in no orbital, as between the atoms. Most metals' empty p shells aren't projected on, so their neighbours' counts and shares take in part of that weight.", "These states are calculated without spin–orbit coupling, which would split Pt 5d and W 5d."], "structure": {"cell": {"a": 4.471, "b": 5.528, "c": 9.657}, "sites": [["W", "2a", 0, 0, 0], ["Pd", "2a", 0, 0, 0.4972], ["Pd", "2b", 0.5, 0, 0.3357], ["Pd", "4d", 0, 0.2489, 0.2472], ["Pd", "4e", 0.5, 0.2472, 0.0853], ["Pt", "2b", 0.5, 0, 0.8416]], "relaxed_in": "r²SCAN", "starting_structure": "a calculated one from the Alexandria database"}, "values": {"filled_shells": {"W 5d": {"electrons_per_atom": 4.6, "centre_eV": -3.46, "lower_mark_eV": -5.7, "upper_mark_eV": -0.7}, "Pd 4d": {"electrons_per_atom": 9.3, "centre_eV": -3.01, "lower_mark_eV": -5.3, "upper_mark_eV": -0.7}, "Pt 5d": {"electrons_per_atom": 8.9, "centre_eV": -3.67, "lower_mark_eV": -5.7, "upper_mark_eV": -1.0}}, "states_at_the_fermi_level_per_eV_per_atom": 0.67, "mean_states_per_eV_per_atom_in_ranges_from_the_fermi_level": {"−1.5 to 0 eV": 1.19, "−0.3 to 0 eV": 0.67, "0 to 0.3 eV": 0.66, "0 to 1.5 eV": 0.71}, "shares_at_the_fermi_level_percent": {"Pd 4d": 49, "W 5d": 28, "Pt 5d": 7, "the rest": 16}, "states_at_the_fermi_level_per_eV_per_atom_of_its_element": {"W 5d": 1.5, "Pd 4d": 0.44, "Pt 5d": 0.39}}, "ground_state": {"method": "r²SCAN", "program": "our DFT code", "energy_above_hull_meV_per_atom": 82, "magnetic_order": "none"}, "notes_on_the_results": {"notes": ["Within 1.5 eV of the Fermi level the density of states, per eV and atom and averaged over about 0.1 eV, is highest (1.69) at −0.45 eV. Within 1.5 eV of the Fermi level it is lowest (0.39) at the upper end of that range."]}, "run_times": {"this_property": ["Our DFT code, r²SCAN single point with density of states (8 atoms, 8×8×8 k-mesh, 2,940-point k-mesh for the density of states): 38 s on 16 vCPUs (AMD EPYC)."]}}